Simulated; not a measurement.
{"material": "amorphous Ti₅₆Ta₂₅Bi₁₉ oxide", "family": "optical oxide films and glasses", "design": {"base": "Ti", "second": "Ta", "second_percent": 25, "third": "Bi", "third_percent": 19, "fourth": null, "fourth_percent": 0}, "nominal_atomic_percent": {"Bi": 6.27, "O": 67.0, "Ta": 8.25, "Ti": 18.48}, "method": "One cell of this glass, which learned potentials quenched from the melt and DFT then relaxed. One cell's values scatter about the glass's. Springs kept the hot anions from pairing. So fast a quench leaves more disorder than a real glass has, and the composition may really crystallise or unmix. VASP then calculated the cells in r²SCAN+rVV10 at one k-point, without spin. A cell counts as relaxed if no force is over 0.15 eV/Å. A learned potential proposes how the ions follow a strain or a field, and directions in which it slides are pinned. That can leave one cell's modulus a fifth too high. The moduli are Voigt's averages, an upper bound. Neighbours are counted within 1.32 times the cation's usual distance to its three nearest anions, and their means are over the cations. The mean bond length averages each kind of bond's median. The formation energy is from the elements' crystals and molecules, whose runs had their own cutoff and k-meshes, with no correction. The electrons' responses are plain r²SCAN's. ε∞ and the Born charges are from our DFT code, by perturbation theory on a 3×3×3 mesh, and the ions' part of κ from its r²SCAN+rVV10 forces at one k-point. For the charges and the ions' part, our DFT code first relaxed each cell's atoms and volume again, in r²SCAN+rVV10. ε∞, the other values and any relaxed structure shown are of the cells as VASP had relaxed them. The spectrum is VASP's, of independent electrons on a 2×2×2 mesh, with the empty bands raised by HSE06's shift. Tauc's line is fitted where α is 30,000 to 200,000 per cm, and no gap is given where it ends well below the cells' lowest transitions. The index is at 633 nm, from our DFT code's ε∞, with that spectrum's dispersion.", "check_against_measurements": {"summary": "Against measurements on dense films and bulk glasses of oxides and oxynitrides, this method's mean error, and its root-mean-square error in a change, were: density 1% low and 5% (45 cases); Young's modulus 18% low and 21% (29 cases); index 1% high and 3% (34 cases); dielectric constant κ 3% low and 37% (76 cases); Tauc gap 13% low and 23% (31 cases, and 1 with no value). Over amorphous materials of all sorts, they were 1% high and 2% for 50 bond lengths, and 1% high and 13% for 53 coordination numbers. No formation energy or thermal conductivity was compared. Those cases had ε∞, the Born charges and the forces from VASP, so the index and κ with our DFT code's haven't been compared with measurements.", "properties": {"density": {"bar": "met", "least_change_taken_as_resolved": "12%"}, "Young's modulus": {"bar": "missed, with an error in a change of 21% (23% among films), against a bar of 11% and 64% for predicting no change", "least_change_taken_as_resolved": "26%"}, "refractive index": {"bar": "missed, with an error in a change of 4.1% among films, against a bar of 3.5% and 19% for predicting no change", "least_change_taken_as_resolved": "7%"}, "dielectric constant κ": {"bar": "missed, with an error in a change of 37% (45% among films), against a bar of 15% and 90% for predicting no change", "least_change_taken_as_resolved": "57%"}, "Tauc gap": {"bar": "missed, with an error in a change of 23%, against a bar of 9% and 39% for predicting no change", "least_change_taken_as_resolved": "26%"}, "mean bond length": {"bar": "missed, with an error in a change of 2.7% among films, against a bar of 2% and 22% for predicting no change", "least_change_taken_as_resolved": "4%"}, "mean coordination number": {"bar": "missed, with an error in a change of 13% (15% among films), against a bar of 10% and 69% for predicting no change", "least_change_taken_as_resolved": "17%"}}}, "atoms_in_the_cell": {"Bi": 6, "O": 65, "Ta": 8, "Ti": 18}, "density_g_per_cm3": 5.853, "youngs_modulus_gpa": 78.799, "mean_coordination": 5.438, "mean_bond_length_angstrom": 2.011, "formation_energy_ev_per_atom": -2.932, "static_dielectric_constant": 25.625, "refractive_index": 2.279, "tauc_gap_ev": 4.04, "bulk_modulus_gpa": 68.214, "shear_modulus_gpa": 30.134, "electronic_dielectric_constant": 4.916, "hse06_gap_between_levels_at_gamma_ev": 4.099, "failures": [], "structure_from_the_learned_potential": {"cubic_cell_side_angstrom": 10.975, "positions_angstrom": {"Bi": [[9.078, 2.202, 3.193], [6.032, 5.787, 5.294], [9.911, 8.177, 10.808], [5.311, 7.649, 8.192], [8.215, 4.368, 9.716], [2.976, 10.796, 1.56]], "O": [[2.746, 1.895, 4.191], [2.12, 0.316, 6.261], [10.483, 4.329, 8.638], [8.818, 6.456, 9.301], [0.984, 7.526, 10.375], [1.224, 4.944, 2.501], [4.524, 9.747, 5.349], [10.306, 6.479, 1.294], [5.199, 7.283, 1.054], [5.14, 4.5, 0.903], [4.998, 10.107, 1.18], [0.695, 6.446, 4.765], [7.106, 5.318, 3.206], [3.27, 4.685, 9.634], [3.62, 7.37, 9.701], [7.118, 9.146, 10.643], [1.017, 10.794, 3.598], [10.407, 9.835, 6.166], [9.318, 10.666, 9.975], [7.994, 7.584, 1.812], [1.565, 2.897, 8.061], [7.557, 1.425, 5.636], [2.74, 9.767, 10.77], [3.555, 1.162, 9.115], [7.137, 10.255, 2.404], [7.325, 9.657, 5.234], [10.711, 1.478, 6.05], [8.453, 2.792, 7.705], [5.21, 0.651, 3.432], [1.196, 10.235, 8.715], [1.187, 1.331, 10.729], [4.233, 6.352, 6.637], [0.022, 9.618, 1.149], [10.142, 8.636, 3.638], [2.832, 8.887, 2.558], [7.978, 4.745, 0.935], [6.834, 0.709, 10.671], [0.303, 2.599, 3.777], [2.187, 4.496, 5.231], [9.291, 0.243, 3.997], [4.908, 1.868, 6.16], [3.394, 9.148, 7.938], [9.509, 7.234, 6.191], [2.945, 6.39, 1.161], [5.903, 2.985, 8.873], [8.636, 10.953, 7.589], [10.042, 8.61, 8.465], [9.697, 4.931, 3.429], [7.032, 2.313, 2.071], [7.043, 6.615, 6.997], [1.817, 8.304, 5.823], [4.707, 1.636, 0.613], [6.476, 4.007, 6.273], [1.686, 5.956, 7.566], [10.517, 4.087, 5.929], [5.135, 3.598, 3.649], [0.938, 4.705, 10.702], [9.92, 0.955, 1.666], [3.514, 6.606, 4.1], [5.542, 8.343, 3.274], [9.382, 2.705, 10.644], [10.72, 1.312, 8.658], [7.39, 8.85, 8.243], [6.222, 0.547, 8.302], [5.874, 6.043, 9.608]], "Ta": [[10.292, 2.861, 7.342], [2.516, 6.247, 5.738], [6.512, 8.693, 1.354], [1.487, 4.606, 8.86], [10.806, 8.136, 5.273], [4.381, 5.818, 10.713], [6.534, 2.342, 7.062], [0.427, 4.476, 4.171]], "Ti": [[6.116, 0.752, 1.416], [7.549, 10.476, 9.219], [2.992, 9.723, 6.312], [8.568, 10.878, 5.693], [6.263, 4.021, 2.218], [10.376, 10.329, 8.055], [2.262, 8.667, 9.555], [8.676, 5.872, 2.147], [1.188, 1.141, 4.847], [4.492, 2.063, 4.407], [3.841, 7.483, 2.527], [1.103, 5.929, 0.982], [5.24, 1.524, 9.725], [10.226, 1.22, 10.737], [1.737, 1.096, 9.043], [8.523, 7.438, 7.817], [10.495, 10.276, 2.689], [5.897, 9.918, 4.123]]}}, "structure_relaxed_by_dft": {"cubic_cell_side_angstrom": 10.931, "positions_angstrom": {"Bi": [[9.062, 2.234, 3.125], [5.986, 5.834, 5.255], [9.945, 8.12, 10.738], [5.386, 7.641, 8.213], [8.126, 4.395, 9.7], [2.849, 10.725, 1.55]], "O": [[2.713, 1.819, 4.166], [2.049, 0.36, 6.332], [10.42, 4.348, 8.6], [8.825, 6.464, 9.328], [1.033, 7.433, 10.308], [1.265, 4.822, 2.495], [4.425, 9.743, 5.258], [10.307, 6.442, 1.301], [5.163, 7.227, 1.049], [5.137, 4.437, 0.902], [4.912, 10.075, 1.337], [0.741, 6.434, 4.698], [7.086, 5.369, 3.207], [3.254, 4.63, 9.59], [3.649, 7.305, 9.644], [6.84, 9.116, 10.495], [0.979, 10.688, 3.652], [10.36, 9.799, 6.097], [9.258, 10.597, 9.94], [7.984, 7.568, 1.693], [1.54, 2.896, 7.996], [7.515, 1.497, 5.605], [2.816, 9.702, 10.674], [3.556, 1.14, 9.01], [7.118, 10.212, 2.339], [7.249, 9.696, 5.21], [10.566, 1.462, 6.02], [8.376, 2.818, 7.705], [5.255, 0.725, 3.472], [1.198, 10.162, 8.678], [1.221, 1.304, 10.645], [4.238, 6.371, 6.652], [0.149, 9.622, 1.131], [10.048, 8.582, 3.56], [2.755, 8.788, 2.562], [7.979, 4.689, 0.984], [6.785, 0.714, 10.652], [0.305, 2.571, 3.787], [2.192, 4.481, 5.265], [9.23, 0.262, 3.94], [4.843, 1.874, 6.152], [3.436, 9.121, 7.899], [9.509, 7.183, 6.119], [2.948, 6.308, 1.163], [5.861, 2.994, 8.875], [8.612, 10.93, 7.549], [10.091, 8.545, 8.405], [9.685, 4.928, 3.431], [6.967, 2.32, 2.087], [7.072, 6.574, 7.004], [1.807, 8.285, 5.823], [4.615, 1.589, 0.608], [6.392, 4.038, 6.27], [1.676, 5.98, 7.564], [10.458, 4.069, 5.915], [5.09, 3.664, 3.672], [0.917, 4.591, 10.684], [9.924, 0.948, 1.629], [3.55, 6.552, 4.114], [5.545, 8.273, 3.259], [9.334, 2.667, 10.559], [10.675, 1.275, 8.602], [7.476, 8.811, 8.188], [6.199, 0.564, 8.255], [5.905, 5.968, 9.592]], "Ta": [[10.219, 2.854, 7.338], [2.52, 6.252, 5.765], [6.461, 8.643, 1.321], [1.461, 4.589, 8.834], [10.775, 8.115, 5.191], [4.368, 5.753, 10.67], [6.471, 2.373, 7.049], [0.458, 4.457, 4.194]], "Ti": [[6.044, 0.758, 1.44], [7.504, 10.446, 9.184], [2.96, 9.726, 6.309], [8.519, 10.917, 5.656], [6.241, 4.031, 2.251], [10.351, 10.272, 7.971], [2.293, 8.599, 9.481], [8.663, 5.866, 2.156], [1.135, 1.119, 4.857], [4.446, 2.1, 4.405], [3.82, 7.428, 2.533], [1.122, 5.817, 1.004], [5.206, 1.514, 9.702], [10.205, 1.2, 10.661], [1.751, 1.075, 8.946], [8.564, 7.389, 7.773], [10.441, 10.226, 2.652], [5.846, 9.898, 4.077]]}}, "run_times": ["melt and quench on the learned potential PET-MAD-S 1.6, 6 runs (97 atoms): 3,756 to 8,791 s each on 4 vCPUs (AMD EPYC, Intel Xeon).", "r²SCAN response to a field in our DFT code, 6 runs (97 atoms): 36 to 44 s each on one H100.", "r²SCAN+rVV10 relaxation in our DFT code, 3 runs (97 atoms): 71 to 231 s each on 8 vCPUs (AMD EPYC, Intel Xeon).", "r²SCAN+rVV10 force constants in our DFT code, along moves proposed by the learned potential PET-MAD-S 1.6, 3 runs (97 atoms): 172 to 436 s each on 8 vCPUs (AMD EPYC, Intel Xeon)."]}